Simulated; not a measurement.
{"formula": "K3Ce2YSe6", "space_group": "C2/m", "property": "refractive index and optical absorption", "method": {"name": "r²SCAN+rVV10 by independent particles, moved to HSE06's gap, without excitons, local fields, phonons or spin–orbit coupling", "program": "dft", "known_error": "We have no test on magnets, and in our tests on 54 other crystals with direct gaps over 1.2 eV, it missed the refractive index measured below the gap by 3% on average."}, "notes": ["Spin–orbit coupling, which is left out, splits a partly filled f shell, and may change the gap and this spectrum markedly.", "The onsets share the error of HSE06's gap. We have no test on such magnets, and in our tests on 44 magnetic insulators of 3d metals HSE06 missed the measured gap by 0.7 eV on average.", "Coordinates of k are in the reciprocal axes of the conventional cell.", "The remaining notes are on the crystal's structure and ground state.", "r²SCAN leaves the 4f electron of trivalent Ce at the Fermi level, which can make an insulator a metal. A partly filled 4f shell has several states in r²SCAN, and a calculation can end in one that is up to 0.1 eV per atom above the lowest.", "r²SCAN+rVV10 can choose the wrong magnetic order, or give one to a crystal that really has none."], "caution": "Some of these results are doubtful; see the notes after them.", "structure": {"cell": {"a": 7.455, "b": 12.913, "c": 7.945, "beta": 108.25}, "sites": [["K", "2a", 0, 0, 0], ["K", "4g", 0, 0.3316, 0], ["Ce", "4h", 0, 0.1664, 0.5], ["Y", "2d", 0, 0.5, 0.5], ["Se", "4i", 0.2467, 0, 0.7122], ["Se", "8j", 0.2327, 0.3378, 0.7117]], "relaxed_in": "r²SCAN+rVV10", "starting_structure": "a calculated one from the Alexandria database"}, "values": {"refractive_index_at_long_wavelengths": 2.07, "electronic_permittivity": 4.28, "refractive_index_at_589_nm": 2.13, "refractive_index_at_589_nm_by_polarisation": {"perpendicular to the ab plane": 2.05, "along b": 2.17, "along a": 2.17}, "birefringence_at_long_wavelengths": 0.1, "birefringence_at_589_nm": 0.117, "abbe_number": 23, "onset_of_direct_absorption_at_1_per_μm_eV": 3.21, "onset_above_band_gap_eV": 0.27, "onset_of_direct_absorption_at_10_per_μm_eV": 5.13, "direct_absorption_at_589_nm_per_μm": 0, "efficiency_of_an_ideal_solar_cell_0.5_μm_thick_by_direct_absorption_percent": 1.7}, "ground_state": {"method": "r²SCAN+rVV10", "program": "dft", "energy_above_hull_meV_per_atom": 4, "magnetic_order": "antiferromagnetic", "kind_of_order_is_decided_in_this_method": false}, "notes_on_the_results": {"notes": ["Every transition is moved up by 2.17 eV, which makes the least direct gap 3.19 eV, as in HSE06. The band gap in HSE06 is 2.94 eV, and without phonons nothing is absorbed between the two.", "The transition across r²SCAN+rVV10's least direct gap, at the zone-boundary point k = (0, 1, 0), is weak: its Kane energy 2|p|²/m is 0.01 eV, as a mean over polarisations. The first transition at that point whose mean Kane energy is 1 eV or more lies 1.96 eV higher.", "Some polarisation reaches 1 per μm at 3.21 eV, but from 3.34 to 3.50 eV none does, and only at 3.89 eV do they all. The first polarisation lies along a and the last nearly perpendicular to the ab plane, 84° apart. In between, the strongest absorption falls back to 0.60 per μm, at 3.38 eV.", "Up to 10 eV, the mean ε₂, smoothed by 0.1 eV, has peaks of 6.8 at 5.9 eV, 8.0 at 8.6 eV and 7.5 at 9.2 eV.", "Sunlight (AM1.5G) offers 2.2 mA/cm² above the band gap of 2.94 eV, of which a film 500 nm thick on a mirror, with no reflection at its front, absorbs 0.7 by direct transitions. With only the radiative loss of a perfect absorber with that gap, a film's efficiency would be 1.7%. That is as uncertain as the absorption near the edge.", "The shift exceeds the gap that it corrects, so the strength of the absorption near the edge is uncertain. Where that absorption is strong, the index is uncertain too, even at long wavelengths. In a magnet one shift for all transitions is crude, and those within an ion's own shell, which colour many such crystals, are missing. r²SCAN+rVV10 misplaces the f levels of Ce, so the transitions from or to them are unreliable.", "A weaker band lies below the main absorption, and the onset at 1 per μm may be either's.", "The remaining notes are on the crystal's structure and ground state.", "The magnetic order is undecided, since the lowest states are too close to rank with confidence.", "The gap depends on the order: in r²SCAN+rVV10 and on the same k-points, another state, with a net moment of 2.0 μB per formula unit, has a gap that is 0.09 eV narrower.", "Beside the open 4f shell of trivalent Ce, the gap in r²SCAN+rVV10 usually opens at the 4f levels, and one of this size was typically a third of HSE06's in our tests."]}, "run_times": {"this_property": ["HSE06 single point with band energies (12 atoms, 3×3×3 k-mesh, bands at 6 k-points, spin-polarised): 8.8 min on 16 vCPUs (Intel Xeon).", "r²SCAN+rVV10 single point with independent-particle optics, 2 runs (12 atoms, 108 k-points, spin-polarised): 2.4 min (1 k-point for the optics, 49 empty bands) and 16 min (93 empty bands, k·p interpolation between the k-points) on 16 vCPUs (Intel Xeon).", "Together these used 7.4 vCPU-hours."]}}